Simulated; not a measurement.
{"formula": "K4BeP2", "space_group": "R-3m", "property": "refractive index and optical absorption", "method": {"name": "r²SCAN+rVV10 by independent particles, moved to HSE06's gap, without excitons, local fields, phonons or spin–orbit coupling", "program": "dft", "known_error": "In our tests on 54 crystals with direct gaps over 1.2 eV, it missed the refractive index measured below the gap by 3% on average, while Abbe numbers were about a quarter too high, and absorption near the edge was often only half the measured."}, "notes": ["The onsets share the error of HSE06's gap. In our tests on 150 semiconductors to which it gave 1 to 4 eV, HSE06 missed the measured gap by 0.3 eV on average, and was up to about 1 eV too narrow in ionic ones.", "The remaining notes are on the crystal's structure and ground state.", "The gap in r²SCAN+rVV10 is typically 20 to 30% too narrow, by our tests."], "caution": "Some of these results are doubtful; see the notes after them.", "values": {"refractive_index_at_long_wavelengths": 2.12, "electronic_permittivity": 4.49, "refractive_index_at_589_nm": 2.37, "refractive_index_at_589_nm_by_polarisation": {"across c": 2.2, "along c": 2.68}, "birefringence_at_long_wavelengths": 0.3, "birefringence_at_589_nm": 0.483, "abbe_number": null, "onset_of_direct_absorption_at_1_per_μm_eV": 2.62, "onset_above_band_gap_eV": 0.73, "onset_of_direct_absorption_at_10_per_μm_eV": 2.98, "direct_absorption_at_589_nm_per_μm": 0.071, "efficiency_of_an_ideal_solar_cell_0.5_μm_thick_by_direct_absorption_percent": 9.2}, "structure": {"cell": {"a": 5.529, "c": 25.056}, "sites": [["K", "6c", 0, 0, 0.2085], ["K", "6c", 0, 0, 0.3761], ["Be", "3a", 0, 0, 0], ["P", "6c", 0, 0, 0.0791]], "relaxed_in": "r²SCAN+rVV10", "starting_structure": "a measured one from the Crystallography Open Database"}, "ground_state": {"method": "r²SCAN+rVV10", "program": "dft", "energy_above_hull_meV_per_atom": 0, "magnetic_order": "none"}, "notes_on_the_results": {"notes": ["Every transition is moved up by 0.35 eV, which makes the least direct gap 1.93 eV, as in HSE06. The band gap in HSE06 is 1.89 eV, and without phonons nothing is absorbed between the two.", "The transition across r²SCAN+rVV10's least direct gap, at Γ, is forbidden or nearly so: its Kane energy 2|p|²/m is under 0.01 eV. The first transition at that point whose mean Kane energy is 1 eV or more lies 0.84 eV higher.", "Direct absorption that is under 1 per μm, but can still matter in a thick piece, begins at the least direct gap of 1.93 eV.", "Some polarisation reaches 1 per μm at 2.58 eV, and at 2.69 eV all of them do, a spread of 0.11 eV. By axis, it is first reached at 2.58 eV across c and 2.69 eV along c.", "Up to 9 eV, the mean ε₂, smoothed, has peaks of 5.7 at 3.1 eV, 8.7 at 3.9 eV, 5.5 at 4.9 eV and 4.7 at 5.7 eV.", "Light of 589 nm lies above the direct gap, so the index there is the real part of a complex one, which we haven't tested and which can change fast with the wavelength. The mean index rises by 0.3050 from 656 to 486 nm, for an Abbe number of 4.5, which doesn't count, since the crystal absorbs at or near those wavelengths.", "Sunlight (AM1.5G) offers 17.2 mA/cm² above the band gap of 1.89 eV, of which a film 500 nm thick on a mirror, with no reflection at its front, absorbs 6.4. With only the radiative loss of a perfect absorber with that gap, a film's efficiency would be 9.2%."]}, "run_times": {"this_property": ["HSE06 single point with band energies (7 atoms, 49 k-points, bands at 3 k-points): 10 s on 16 vCPUs (AMD EPYC).", "r²SCAN+rVV10 single point with independent-particle optics, 2 runs (7 atoms, 108 k-points): 12 s (1 k-point for the optics, 15 empty bands) and 92 s (39 empty bands) on 4 vCPUs (AMD EPYC).", "Together these used 9.6 vCPU-minutes."]}}